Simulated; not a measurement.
{"formula": "ZnTiN2", "space_group": "P3m1", "property": "lattice thermal conductivity", "of": {"temperature_K": 600}, "method": {"name": "the phonons' Boltzmann equation by relaxation times, with three-phonon and isotope scattering, and wave-like tunnelling between branches, on forces from r²SCAN", "program": "The DFT code and phono3py 4.13, with our own scripts for the force constants", "known_error": "In our tests near 300 K, some in PBEsol, crystals that were too anharmonic for this method or had imaginary modes came out at 0.3 to 4 times the measured value."}, "notes": ["The crystal is taken as perfectly ordered, and any mixing of its elements on one kind of site, as in a solid solution, would usually lower the conductivity, and greatly if their masses differ widely.", "Wavevectors q are in the reciprocal axes of the conventional cell.", "The remaining notes are on the crystal's structure and ground state.", "The gap in r²SCAN is typically 20 to 30% too narrow, by our tests."], "caution": "Some of these results are doubtful; see the notes after them.", "values": {"conductivity_W_per_m_K": null}, "structure": {"cell": {"a": 3.065, "c": 5.201}, "sites": [["Zn", "1a", 0, 0, 0], ["Ti", "1b", "1/3", "2/3", 0.4513], ["N", "1a", 0, 0, 0.6289], ["N", "1c", "2/3", "1/3", 0.205]], "relaxed_in": "r²SCAN", "starting_structure": "a calculated one from the Alexandria database"}, "ground_state": {"method": "r²SCAN", "program": "dft", "energy_above_hull_meV_per_atom": 44, "magnetic_order": "none"}, "notes_on_the_results": {"notes": ["The conductivity isn't settled, since the fitted force constants give imaginary phonons, among them a long sound wave of 28i cm⁻¹ at q = (0, 1/12, 1/12) (in the Brillouin zone of P3m1), moving the atoms mostly perpendicular to c, with 51% of its kinetic energy on Ti, 36% on Zn and 13% on N, so the crystal may be unstable at 0 K in this method, though the error from the fit or the k-points can be as large in a soft mode.", "With the imaginary modes simply left out, phono3py gives 3.0 W/(m K) at 600 K, as a mean over directions, with principal values from 1.9 to 3.6. That is by relaxation times and tunnelling, and without four-phonon scattering. It may be far off, and counts as no value. In our test in DFT, five real crystals with modes of up to 110i cm⁻¹ came out at 0.3 to 1.9 times their measured conductivities.", "Its harmonic spectrum, by frozen waves, leaves it unsettled whether any mode is imaginary. The lowest came out at 2i cm⁻¹ at q = (0, 1/8, 1/8).", "The remaining notes are on the crystal's structure and ground state.", "The crystal lies 44 meV per atom above another structure of this formula, one from the Materials Project in space group Pna2_1."]}, "run_times": {"this_property": ["Drawing of randomly displaced supercells: 1 s on 4 vCPUs (AMD EPYC).", "r²SCAN single point, 150 runs: from 6 s (16 atoms, 3×3×3 k-mesh) to 25 s (32 atoms, 18 k-points) on 4 vCPUs (AMD EPYC), summing to 35 min.", "r²SCAN single point, 4 runs (32 atoms): from 12 s (45 k-points) to 15 s (48 k-points) on 16 vCPUs (AMD EPYC), summing to 53 s.", "r²SCAN DFPT permittivity and Born charges with their ground state (4 atoms, 375 k-points, further k-points of its own for the field's response): 22 s on 4 vCPUs (AMD EPYC).", "phono3py, harmonic phonons, after a fit of force constants to given forces (4 atoms, 3,971 q-points): 13 s on 16 vCPUs (Intel Xeon).", "phono3py, phonon Boltzmann transport by relaxation times with three-phonon scattering, after a fit of force constants to given forces (4 atoms, 3,971 q-points): 4.5 min on 16 vCPUs (AMD EPYC).", "Together these used 3.8 vCPU-hours."]}}